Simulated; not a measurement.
{"formula": "Be2SnSiAs4", "space_group": "I-4", "property": "point defect", "of": {"defect": "Be on Si's site"}, "method": {"name": "HSE06 supercell at one k-point, with the atoms held where r²SCAN left them after a search in PBEsol, and corrected for its size", "program": "VASP 6.6.1, with our DFT code for the band gap and the permittivities, our DFT code for the step to the valence-band top, and pydefect 0.10.1 for the correction", "known_error": "This sort of defect wasn't checked systematically, but donors' levels deeper than 0.1 eV were 0.3 eV from measured ones on average, and anion vacancies' 0.5 eV. Any check of this hybrid's levels against measurement, here or in the notes, used r²SCAN's step from the supercell's highest filled level to the valence-band top. None was repeated with the hybrid's own step, which is used here. That step is calculated in our DFT code, and is taken to be the same in VASP."}, "notes": ["Charges from 0 to −2 were calculated, in a supercell of 48 atoms whose images lie 10.2 Å apart. There, at one mean-value k-point, away from Γ, VASP relaxed seven defect structures with PBEsol, and then, with r²SCAN, the best at each charge that the defect held. A relaxation stops, often at its first step in the second functional, once it is predicted to gain under 4 meV more in the first or 8 meV in the second, and that gain is counted. One that runs out of steps may have up to 50 meV left. The size correction (after Kumagai and Oba) uses a static permittivity of 12.0 to 12.1 by axis.", "Only the nearest neighbours are listed, so longer bonds may be left out.", "The remaining notes are on the crystal's structure and ground state.", "With spin–orbit coupling a gap in r²SCAN is usually too narrow, so it needn't be nearer the real one than the gap without."], "caution": "Some of these results are doubtful; see the notes after them.", "values": {"host_band_gap_eV": 1.31, "stable_charges": [0, -1, -2], "further_charges_may_be_stable": true, "transition_levels": [{"charges": "0/-1", "above_valence_band_eV": null, "below_conduction_band_eV": null}, {"charges": "-1/-2", "above_valence_band_eV": null, "below_conduction_band_eV": null}]}, "structure": {"cell": {"a": 5.475, "c": 10.974}, "sites": [["Be", "2a", 0, 0, 0], ["Be", "2c", 0, 0.5, 0.25], ["Sn", "2b", 0, 0, 0.5], ["Si", "2d", 0, 0.5, 0.75], ["As", "8g", 0.2164, 0.23, 0.1322]], "relaxed_in": "r²SCAN", "starting_structure": "a calculated one from the Open Quantum Materials Database"}, "ground_state": {"method": "r²SCAN", "program": "our DFT code", "energy_above_hull_meV_per_atom": 14, "magnetic_order": "none"}, "notes_on_the_results": {"notes": ["VASP then ran HSE06 on three of the defect's structures and on the perfect cell, with the atoms held. Those are the states that were stable in r²SCAN or might become so, and the hybrid hasn't tested any other charge. The valence-band top is the perfect cell's highest level, moved by HSE06's own step from its k-point to the true top, and the gap of 1.3 eV is HSE06's by our DFT code. These values leave out spin–orbit coupling, which narrows the ground state's gap by 0.10 eV. The step from the perfect cell's highest filled level to the valence-band top is 0.60 eV, by two HSE06 runs in our DFT code on r²SCAN's structures: the perfect supercell at its one k-point, and the crystal's own cell on a k-mesh. Having only one k-point shifts that level, usually downwards through the exact exchange, and counting the step from it cancels that error.", "A carrier is widely spread in the hybrid. In so small a cell its exchange with itself and the size correction then make its level too deep, so that isn't settled. In our tests such acceptors came out 0.15 to 0.35 eV deeper than measured.", "As the Fermi level rises through the gap, the defect's charge goes from 0 to −1, then −2. (0/−1) isn't settled: at a charge of 0, a further hole may well be held like the one before it, but this method can't show by how much. (−1/−2) isn't settled, and came out 0.24 eV above the valence-band top and 1.08 eV below the conduction-band bottom. It isn't known whether the defect can turn positive.", "Counting from the valence-band top, the study from r²SCAN's energies, in the same gap, has (0/−1) not settled; (−1/−2) at 0.14 eV.", "At a charge of −2, it has 4 As at 2.29 Å, where Si had 4 As at 2.38 Å. At a charge of −1, with one unpaired electron and 47% of the atoms' spin on five As, it has 4 As at 2.26 to 2.33 Å, where Si had 4 As at 2.38 Å.", "At a charge of −1 a carrier has a wide orbital, which in so small a cell gains up to 0.13 eV too much by exchange with itself, so it may be bound that much less.", "These further numbers aren't settled. By HSE06's own states, at 0, −1 and −2, (0/−1) lies 0.08 eV inside the valence band. The energy of so spread a hole depends on the cell. At its one k-point, the perfect crystal's highest filled level lies 0.60 eV below the valence-band top, and the hole gains up to 0.13 eV by exchange with itself.", "The remaining notes are on the crystal's structure and ground state.", "At its size, the gap in r²SCAN is typically 20 to 40% too narrow, by our tests, and can be under half the real one."]}, "run_times": {"this_property": ["Our DFT code, r²SCAN single point (8 atoms, 75 k-points): 7 s on 4 vCPUs (AMD EPYC).", "Our DFT code, HSE06 single point with band energies (8 atoms, 5×5×5 k-mesh, bands at 4 k-points): 92 s on 16 vCPUs (AMD EPYC).", "Our DFT code, r²SCAN single point with band energies (8 atoms, 128 k-points, bands at 4 k-points): 9 s on 4 vCPUs (AMD EPYC).", "Our DFT code, r²SCAN DFPT Γ-point phonons, permittivity and Born charges with their ground state (8 atoms, 128 k-points, 432-point k-mesh for the density and further k-points of its own for the field's response): 82 s on 16 vCPUs (AMD EPYC).", "pydefect, finite-size charge corrections, 8 runs: 2 to 3 s each on 4 vCPUs, summing to 17 s.", "Our DFT code, HSE06 single point of the perfect supercell for the step to the valence-band top (48 atoms, 1 k-point): 8 s on 16 vCPUs (Intel Xeon).", "Our DFT code, HSE06 single point with band edges for the step to the valence-band top (8 atoms, 125 k-points): 8 s on 16 vCPUs (Intel Xeon).", "Its runs, timed or not, include those on the perfect crystal, and the semilocal search for the defect's structures."]}}